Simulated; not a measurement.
{"formula": "Ta6MnFe5", "space_group": "Immm", "property": "magnetic moments under pressure", "method": {"name": "r²SCAN, from cells of slightly less and more volume with the shape and atoms relaxed, at 0 K", "program": "dft", "known_error": "In our tests of r²SCAN on three strongly magnetic metals, the net moment's fall with pressure was within 12% of the measured one in two of them, but three times too small in YFe₂, and in 29 crystals whose d ln m/d ln V was 1 or more, another meta-GGA found no magnetic order in half, and typically differed by a factor of two in the rest."}, "notes": ["The values leave out spin–orbit coupling.", "The remaining notes are on the crystal's structure and ground state.", "r²SCAN puts the magnetic metals Cr, Fe and Co too low in energy beside many of their compounds, so one that has been made can seem unstable, most of all where that element is among its competing phases.", "r²SCAN can give a metal moments that are too large, or that the real one lacks, and can choose the wrong order."], "values": {"log_moment_slope_with_log_volume": 2.75, "hydrostatic_bulk_modulus_GPa": 219}, "structure": {"cell": {"a": 4.328, "b": 6.099, "c": 13}, "sites": [["Ta", "4g", 0, 0.2492, 0], ["Ta", "8l", 0, 0.2505, 0.3336], ["Mn", "2b", 0, 0.5, 0.5], ["Fe", "2c", 0.5, 0.5, 0], ["Fe", "4i", 0, 0, 0.1659], ["Fe", "4j", 0.5, 0, 0.3331]], "relaxed_in": "r²SCAN", "starting_structure": "a calculated one from the Alexandria database"}, "ground_state": {"method": "r²SCAN", "program": "dft", "energy_above_hull_meV_per_atom": 48, "magnetic_order": "ferromagnetic"}, "notes_on_the_results": {"notes": ["With 2% less and more volume (steps of 0.02 in ln V), and the shape and atoms relaxed, in the same magnetic order, the pressure changes by +4.58 and −4.16 GPa, which is a bulk modulus of 219 GPa. Each 1% of volume changes a by 0.33%, b by 0.34% and c by 0.33%.", "The integral of the spin density's size, which is 0.92 μB per atom, changes by −5.22% when squeezed and by +5.79% when stretched, so d ln m/d ln V is 2.75. The net moment changes by −0.056 and +0.058 μB per formula unit."]}, "run_times": {"this_property": ["r²SCAN relaxation in a fixed cell, 6 runs (12 atoms, 540 k-points, spin-polarised): from 30 s (2 steps) to 66 s (3 steps) on 16 vCPUs (Intel Xeon), summing to 5.1 min."]}}